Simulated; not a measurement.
{"formula": "CsAuPaS3", "space_group": "Cmcm", "property": "Mössbauer parameters", "of": {"nucleus": "197Au"}, "method": {"name": "r²SCAN+rVV10", "program": "dft", "known_error": "Those of linear gold(I) were 11 to 38% too small, and those of square-planar gold(III) up to 1.9 mm/s off, most of all where the measured one is near zero. These runs use the DFT code's usual PAW data, as the ground state did."}, "notes": ["The hyperfine field rests on the calculated magnetic order, leaves out its orbital and dipolar parts, which can be as large, and isn't given as a value. It has hardly been tested at this nucleus, and may be several times off.", "Spin–orbit coupling is left out, which can move the gradients at and beside Au and Pa. In our tests it moved some heavy elements' by next to nothing, and Bi's in Bi₂Se₃ by over half.", "The gradients are those of the magnetic state, whose order, uneven filling of the orbitals or slight distortion can give a site a gradient or an asymmetry that the structure's symmetry forbids.", "The remaining notes are on the crystal's structure and ground state.", "Few compounds of Pa have been made, so a missing competing phase is likelier than usual.", "A partly filled 5f shell has several states in r²SCAN, and a calculation can end in one that is up to 0.1 eV per atom above the lowest, with another gap and another ranking of the magnetic orders.", "r²SCAN puts the filled 5f levels of protactinium too high and the empty ones too low, so the real gap may be much wider than r²SCAN's.", "With spin–orbit coupling a gap in r²SCAN+rVV10 is usually too narrow, so it needn't be nearer the real one than the gap without.", "r²SCAN+rVV10 can choose the wrong magnetic order, or give one to a crystal that really has none."], "caution": "The crystal's structure or ground state is in some doubt; see the notes after the results.", "structure": {"cell": {"a": 4.13, "b": 15.243, "c": 10.483}, "sites": [["Cs", "4c", 0, 0.2598, 0.25], ["Au", "4c", 0, 0.5543, 0.25], ["Pa", "4a", 0, 0, 0], ["S", "4c", 0, 0.9448, 0.25], ["S", "8f", 0, 0.3809, 0.5393]], "relaxed_in": "r²SCAN+rVV10", "starting_structure": "a guess, made by putting other elements into a known structure and scaling its cell"}, "values": {"sites": {"Au": {"isomer_shift_mm_per_s": null, "quadrupole_splitting_mm_per_s": -2.07, "Vzz_1e21_V_per_m2": -19.4, "asymmetry": 0.24, "Vzz_axis": "along c", "contact_hyperfine_field_T": null}}}, "ground_state": {"method": "r²SCAN+rVV10", "program": "dft", "energy_above_hull_meV_per_atom": 114, "magnetic_order": "antiferromagnetic", "kind_of_order_is_decided_in_this_method": false}, "notes_on_the_results": {"notes": ["The parameters are for atoms at rest. Velocities are for the γ ray of 77.3 keV. The splitting has the sign of eQVzz, for the ground level's tabulated quadrupole moment Q of +547 mb (Stone, IAEA, INDC(NDS)-0833, 2021).", "At Au the isomer shift comes out as −0.80 mm/s.", "At Au the calculation gives a contact hyperfine field of zero.", "By Löwdin's projections in the DFT code, Au's d orbitals hold 9.65 electrons, and dxy + dx²−y² − (dxz + dyz)/2 − dz² is +0.10, with z along the axis of Vzz. These counts move charge from anions to cations, so they compare only between sites with like neighbours, and to about 0.03 electron. A positive imbalance makes Vzz more positive, but uneven p orbitals, which aren't counted, often outweigh it.", "The isomer shift is against a source in Pt, from the density at the nucleus by a straight line that is fitted to the measured shifts of 12 sites. It misses those by nearly a fifth of their range, so the shift isn't given as a value.", "The remaining notes are on the crystal's structure and ground state.", "The ground state's moments on protactinium are the spins alone, without the orbital moments that spin–orbit coupling brings. The real moments on protactinium, and their order, may be quite different, or they may vanish."]}, "run_times": {"this_property": ["r²SCAN+rVV10 single point with electric field gradients (24 atoms, 60 k-points, spin-polarised): 2.7 min on 16 vCPUs (Intel Xeon).", "r²SCAN+rVV10 single point (24 atoms, 60 k-points, spin-polarised): 2.9 min on 16 vCPUs (Intel Xeon).", "Together these used 89 vCPU-minutes."]}}